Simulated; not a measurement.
{"formula": "Sr2SnSbP", "space_group": "P2_1/m", "property": "band gap", "method": {"name": "HSE06, without phonons or spin–orbit coupling, but for the values that name the coupling", "program": "dft", "known_error": "In our tests on 27 semiconductors to which it gave under 1 eV, HSE06 missed the measured gap by 0.2 eV on average."}, "notes": ["HSE06's band edges were sought on its k-mesh, at points where the ground state's bands lie at or near their edges, and where its own levels pointed to a narrower gap. So a place that symmetry doesn't fix is usually taken from those bands, and is only rough.", "The change that spin–orbit coupling makes to the gap is from HSE06 made self-consistent with it.", "In our tests on 16 gaps under 4 eV, HSE06 with the coupling was 0.2 eV narrower than measured on average, and it can be 1 eV narrower in an ionic crystal.", "Coordinates of k are in the reciprocal axes of the conventional cell."], "values": {"band_gap_eV": 0.88, "gap_type": "indirect", "valence_top_at": "Γ", "conduction_bottom_at": "zone-boundary point k = (0.5, 0, 0)", "least_direct_gap_eV": 1.23, "least_direct_gap_at": "near k = (0.33, 0, −0.08)", "band_gap_with_spin_orbit_eV": 0.82, "least_direct_gap_with_spin_orbit_eV": 1.19}, "structure": {"cell": {"a": 7.057, "b": 4.437, "c": 11.071, "beta": 107.01}, "sites": [["Sr", "2e", 0.1554, 0.25, 0.3721], ["Sr", "2e", 0.7778, 0.25, 0.0128], ["Sn", "2e", 0.3347, 0.25, 0.7797], ["Sb", "2e", 0.6598, 0.25, 0.3852], ["P", "2e", 0.9901, 0.25, 0.8208]], "relaxed_in": "r²SCAN+rVV10", "starting_structure": "a calculated one from the Alexandria database"}, "ground_state": {"method": "r²SCAN+rVV10", "program": "dft", "energy_above_hull_meV_per_atom": 66, "band_gap_eV": 0.66, "band_gap_with_spin_orbit_eV": 0.62, "magnetic_order": "none"}, "run_times": {"this_property": ["HSE06 single point with band energies, 2 runs (10 atoms): 14 s (12 k-points, bands at 2 k-points) and 24 s (50 k-points, bands at 7 k-points) on 16 vCPUs (AMD EPYC).", "HSE06+SOC single point with band energies (10 atoms, 12 k-points, bands at 2 k-points): 59 s on 16 vCPUs (AMD EPYC).", "Together these used 26 vCPU-minutes."]}}